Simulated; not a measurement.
{"formula": "Pd2Cu3Ga8", "space_group": "Cmmm", "property": "plasma frequency and Fermi velocity", "method": {"name": "r²SCAN", "program": "The DFT code and BoltzTraP2 26.3.1", "known_error": "In our tests on 28 metals, its plasma frequencies missed the measured ones by 13% in the median and were mostly too high, most of all in the magnets Fe and FeSn, at 1.7 and 2.6 times the measured."}, "notes": ["BoltzTraP2 interpolated the bands from 16490 irreducible k-points. The sums over the Fermi surface are at 300 K, without spin–orbit coupling. The plasma frequency is Drude's, unscreened. All electrons are taken to have one mean free path λ, which isn't calculated. Correlations that make electrons heavier are left out."], "values": {"plasma_frequency_eV": 6.62, "rms_fermi_velocity_1e5_m_per_s": 9.39, "resistivity_times_mean_free_path_1e-16_ohm_m2": 11.2, "lowest_plasma_frequency_eV": 5.77, "highest_plasma_frequency_eV": 7.19, "resistivity_times_mean_free_path_along_best_axis_1e-16_ohm_m2": 9.66, "resistivity_times_mean_free_path_along_worst_axis_1e-16_ohm_m2": 13.9}, "structure": {"cell": {"a": 8.138, "b": 12.735, "c": 3.948}, "sites": [["Pd", "4i", 0, 0.2668, 0], ["Cu", "2a", 0, 0, 0], ["Cu", "4h", 0.2285, 0, 0.5], ["Ga", "4j", 0, 0.1388, 0.5], ["Ga", "4j", 0, 0.3961, 0.5], ["Ga", "8p", 0.2428, 0.1286, 0]], "relaxed_in": "r²SCAN", "starting_structure": "a calculated one from the Alexandria database"}, "ground_state": {"method": "r²SCAN", "program": "dft", "energy_above_hull_meV_per_atom": 45, "magnetic_order": "none"}, "notes_on_the_results": {"notes": ["The plasma frequency is 7.19 eV along c, 6.83 along a and 5.77 along b, with a root mean square of 6.62. On their own k-mesh, these sums have 0.30 states per eV and atom at the Fermi level.", "The resistivity times λ is 9.66 × 10⁻¹⁶ Ω m² along c, 10.9 along a and 13.9 along b, with a harmonic mean of 11.2.", "The remaining notes are on the crystal's structure and ground state.", "The crystal's relaxation began in space group P2/m with 13 atoms in the primitive cell, and ended within 0.03 Å of the higher symmetry of space group Cmmm."]}, "run_times": {"this_property": ["r²SCAN single point with band energies, 31 runs (13 atoms, 210 k-points): from 13 s (bands at 110 k-points) to 2.0 min (bands at 1,075 k-points) on 16 vCPUs, summing to 26 min.", "BoltzTraP2, band interpolation and Boltzmann transport, 4 runs (13 atoms, 8 bands): from 13 s (110 irreducible k-points) to 32 s (2,151 irreducible k-points) on 4 vCPUs (AMD EPYC), summing to 75 s.", "BoltzTraP2, band interpolation and Boltzmann transport, 2 runs (13 atoms, 8 bands): 92 s (5,828 irreducible k-points) and 16 min (16,490 irreducible k-points) on 32 vCPUs.", "Together these used 16 vCPU-hours."]}}